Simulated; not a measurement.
{"formula": "Na4Pd(PO4)2", "space_group": "C2/m", "property": "effective masses", "method": {"name": "r²SCAN without spin–orbit coupling or phonons, as the bare bands' conductivity masses, averaged over each edge's carriers at 300 K", "program": "The DFT code and BoltzTraP2 26.3.1"}, "notes": ["A carrier's mass is the harmonic mean over directions.", "The distance to the next band is the least at one k-point, among the states within 0.1 eV of the edge.", "A density-of-states mass gives the effective density of states at 300 K, and can lie under the conductivity mass where a band isn't parabolic.", "Values are capped at 50 mₑ. A heavier mass is only rough, and the interpolation's noise can make it far too light.", "Coordinates of k are in the reciprocal axes of the conventional cell.", "The remaining notes are on the crystal's structure and ground state.", "In our tests on compounds of Rh, Ir, Pd, Pt or Au with oxygen or a halogen, the gap in r²SCAN was typically 30 to 50% narrower than HSE06's, which may itself be too wide."], "caution": "Some of these results are doubtful; see the notes after them.", "values": {"electron_mass_mₑ": 8.8, "electron_masses_by_direction_mₑ": {"at 21° from [101]": 3.5, "along b": 19, "at 3° from [10−1]": "over 50"}, "electron_density_of_states_mass_mₑ": 15, "effective_density_of_conduction_states_at_300_K_per_cm3": 1.4e+21, "conduction_bottom_at": "zone-boundary point k = (0, 0, 0.5)", "distance_to_the_next_conduction_band_eV": 2.1, "hole_mass_mₑ": "over 50", "hole_masses_by_direction_mₑ": {"at 20° from the normal to the ab plane": 37, "at 20° from a": "over 50", "along b": "over 50"}, "hole_density_of_states_mass_mₑ": 31, "effective_density_of_valence_states_at_300_K_per_cm3": 4.3e+21, "valence_top_at": "zone-boundary point k = (0.5, 0.5, −0.5)", "distance_to_the_next_valence_band_eV": 0.07}, "structure": {"cell": {"a": 8.701, "b": 7.01, "c": 6.359, "beta": 93.89}, "sites": [["Na", "4g", 0, 0.2492, 0], ["Na", "4i", 0.3428, 0, 0.3577], ["Pd", "2c", 0, 0, 0.5], ["P", "4i", 0.2292, 0, 0.8015], ["O", "4i", 0.1994, 0, 0.0338], ["O", "4i", 0.3993, 0, 0.7613], ["O", "8j", 0.1411, 0.1714, 0.6859]], "relaxed_in": "r²SCAN", "starting_structure": "a calculated one from the Open Quantum Materials Database"}, "ground_state": {"method": "r²SCAN", "program": "dft", "energy_above_hull_meV_per_atom": 30, "magnetic_order": "none"}, "notes_on_the_results": {"notes": ["Electrons, whose edge lies at the zone-boundary point k = (0, 0, 0.5): 3.49 mₑ at 21° from [101], 18.9 along b and 560 at 3° from [10−1], with a harmonic mean of 8.80. Their density-of-states mass, with all bands and valleys, is 14.6 mₑ. At the edge's own wavevector, the next band lies 3.26 eV higher. Among the states within 0.1 eV of the edge, that vertical distance falls to about 2.10 eV.", "Holes, whose edge lies at the zone-boundary point k = (0.5, 0.5, −0.5): 37.4 mₑ at 20° from the normal to the ab plane, 81 at 20° from a and 110 along b, with a harmonic mean of 63. Their density-of-states mass, with all bands and valleys, is 30.6 mₑ. At the edge's own wavevector, the next band lies 0.18 eV lower. Among the states within 0.1 eV of the edge, that vertical distance falls to about 0.07 eV.", "The remaining notes are on the crystal's structure and ground state.", "The crystal's relaxation began in space group P-1 with 15 atoms in the primitive cell, and ended within 0.03 Å of the higher symmetry of space group C2/m."], "on_the_method": {"known_error": "We have no test on bands as narrow as its electrons' and holes', whose masses depend strongly on the functional, and whose real carriers often hop as small polarons."}}, "run_times": {"this_property": ["r²SCAN single point with band energies, 4 runs (15 atoms, 48 k-points): from 17 s (bands at 305 k-points) to 25 s (bands at 320 k-points) on 16 vCPUs (Intel Xeon), summing to 83 s.", "BoltzTraP2, band interpolation and Boltzmann transport (15 atoms, 4 bands, 413 irreducible k-points): 3 s on 4 vCPUs (AMD EPYC).", "Together these used 22 vCPU-minutes."]}}